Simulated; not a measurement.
{"formula": "TlNi2S3", "space_group": "P-3m1", "property": "electric field gradients and quadrupole couplings", "method": {"name": "r²SCAN", "program": "our DFT code", "known_error": "In our tests on 74 crystals, 83 quadrupole couplings of various elements lay typically 10% from the measured ones, and within 25% four times in five, though small ones can be far off."}, "notes": ["The gradients are for atoms at rest. Vzz is the tensor's principal value of largest size. A coupling is the size of eQVzz/h, for the isotope's tabulated quadrupole moment Q (Stone, IAEA, INDC(NDS)-0833, 2021). A site's number counts its element's sites in the structure's order.", "Spin–orbit coupling is left out, which can move the gradients at and beside Tl. In our tests it moved some heavy elements' by next to nothing, and Bi's in Bi₂Se₃ by over half.", "We haven't compared a gradient at Tl with measurement, so the known error doesn't cover it."], "caution": "Some of these results are doubtful; see the notes after them.", "values": {"sites": {"Tl": {"Vzz_1e21_V_per_m2": -19.1, "asymmetry": 0.0}, "Ni1": {"Vzz_1e21_V_per_m2": -0.186, "asymmetry": 0.0, "isotope": "61Ni", "quadrupole_coupling_size_MHz": 0.727, "highest_NQR_line_MHz": 0.364}, "Ni2": {"Vzz_1e21_V_per_m2": -7.1, "asymmetry": 0.03, "isotope": "61Ni", "quadrupole_coupling_size_MHz": 27.8, "highest_NQR_line_MHz": 13.9}, "S": {"Vzz_1e21_V_per_m2": -4.18, "asymmetry": 0.16, "Vzz_axis": "at 50° to its shortest bond (to Ni)", "isotope": "33S", "quadrupole_coupling_size_MHz": 7.02, "highest_NQR_line_MHz": 3.52}}}, "structure": {"cell": {"a": 6.661, "c": 6.032}, "sites": [["Tl", "2d", "1/3", "2/3", 0.3764], ["Ni", "1a", 0, 0, 0], ["Ni", "3e", 0.5, 0, 0], ["S", "6i", 0.1707, 0.8293, 0.8152]], "relaxed_in": "r²SCAN", "starting_structure": "a calculated one from the Alexandria database"}, "ground_state": {"method": "r²SCAN", "program": "our DFT code", "energy_above_hull_meV_per_atom": 0, "magnetic_order": "none"}, "notes_on_the_results": {"notes": ["By Löwdin's projections, S's p orbital along the axis of Vzz holds 1.59 electrons, and the two across it 1.48 each on average. These counts move charge from anions to cations, so they compare only between sites with like neighbours, and to about 0.03 electron. In our tests an imbalance of under 0.2 electron followed the gradient poorly.", "The gradient at Ni1 and Ni2 is less sure than the known error says. In our repeats of gradients over 0.3 × 10²¹ V/m² that passed our other checks, our DFT code's and VASP's sizes differed by over a quarter at 17 of 48 sites of Ni and 12 of 44 of Ir, against 4% of all others.", "The remaining notes are on the crystal's structure and ground state.", "Without spin–orbit coupling, a narrow gap in r²SCAN of a compound of Sb, Te, Hg or Tl can be too wide as well as too narrow."]}, "run_times": {"this_property": ["Our DFT code, r²SCAN single point with electric field gradients (12 atoms, 180 k-points): 21 s on 4 vCPUs (Intel Xeon).", "Our DFT code, r²SCAN single point (12 atoms, 180 k-points): 27 s on 4 vCPUs (Intel Xeon).", "Together these used 3.2 vCPU-minutes."]}}